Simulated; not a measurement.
{"formula": "Ta2Co2GaSb", "space_group": "I-42d", "property": "orbital make-up of the electronic states", "method": {"name": "r²SCAN, with Löwdin's projections of the states", "program": "our DFT code", "known_error": "In our tests on 61 crystals, our DFT code and VASP agreed within 0.05 eV on a centre and 1 point on a share nine times in ten, but another choice of orbitals often changes a share by 10 to 60% of itself, and typically moves a centre by 0.1 eV, or by 0.3 for an early metal's d and 0.7 for a metal's p."}, "notes": ["Our DFT code projects the states on free atoms' orbitals, made orthogonal by Löwdin's method, and our own script averages over energy, so counts and shares are approximate.", "A shell's centre is the mean energy of the middle 80% of its filled states, over all its element's atoms, and its marks are the means around their 10% and 90% points. Its count includes its share of the bonds, so a formally empty shell has one too.", "Energies are from the valence-band top, and states are counted down to −12 eV, or −17 for Ta 5d, Ga 4s, Ga 4p, Sb 5s and Sb 5p. A shell may have gaps between its marks, so its centre is a mean and needn't be a level. Weight in a distant band can pull a mark far out, and the centre too.", "The shares of the highest filled and the lowest empty state are means over any states that are degenerate with them. Those within 0.3 eV can differ, since a flatter band nearby can outweigh that state.", "The rest of the states lies in shells that aren't named, such as most elements' outer s, or in no orbital, as between the atoms. Most metals' empty p shells aren't projected on, so their neighbours' counts and shares take in part of that weight.", "These states are calculated without spin–orbit coupling, which would split Sb 5p and Ta 5d.", "The remaining notes are on the crystal's structure and ground state.", "In an intermetallic compound, boride, carbide or silicide of a transition metal, the gap in r²SCAN can be too wide as well as too narrow."], "structure": {"cell": {"a": 5.809, "c": 11.577}, "sites": [["Ta", "8c", 0, 0, 0.2428], ["Co", "8d", 0.2501, 0.25, 0.125], ["Ga", "4a", 0, 0, 0], ["Sb", "4b", 0, 0, 0.5]], "relaxed_in": "r²SCAN", "starting_structure": "a calculated one from the Open Quantum Materials Database"}, "values": {"filled_shells": {"Ta 5d": {"electrons_per_atom": 4.0, "centre_eV": -2.07, "lower_mark_eV": -5.4, "upper_mark_eV": -0.4}, "Co 3d": {"electrons_per_atom": 8.0, "centre_eV": -1.62, "lower_mark_eV": -3.2, "upper_mark_eV": -0.6}, "Ga 4s": {"electrons_per_atom": 1.2, "centre_eV": -6.55, "lower_mark_eV": -7.7, "upper_mark_eV": -3.4}, "Ga 4p": {"electrons_per_atom": 2.6, "centre_eV": -2.23, "lower_mark_eV": -5.2, "upper_mark_eV": -0.3}, "Sb 5s": {"electrons_per_atom": 1.4, "centre_eV": -10.4, "lower_mark_eV": -11.2, "upper_mark_eV": -6.2}, "Sb 5p": {"electrons_per_atom": 3.6, "centre_eV": -3.9, "lower_mark_eV": -5.8, "upper_mark_eV": -0.9}}, "shares_within_0.3_eV_of_the_valence_band_top_percent": {"Co 3d": 45, "Ta 5d": 28, "Ga 4p": 17, "Sb 5p": 4, "the rest": 6}, "shares_within_0.3_eV_of_the_conduction_band_bottom_percent": {"Co 3d": 50, "Ta 5d": 36, "Ga 4p": 7, "Sb 5p": 5, "the rest": 2}, "shares_of_the_highest_filled_state_percent": {"Ga 4p": 43, "Co 3d": 38, "Sb 5p": 8, "Ta 5d": 6, "the rest": 5}, "shares_of_the_lowest_empty_state_percent": {"Co 3d": 57, "Ta 5d": 28, "Ga 4p": 8, "Sb 5p": 4, "the rest": 2}}, "ground_state": {"method": "r²SCAN", "program": "our DFT code", "energy_above_hull_meV_per_atom": 0, "magnetic_order": "none"}, "run_times": {"this_property": ["Our DFT code, r²SCAN single point with density of states (12 atoms, 5×5×5 k-mesh, 11×11×11 k-mesh for the density of states): 38 s on 16 vCPUs (AMD EPYC)."]}}